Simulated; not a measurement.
{"formula": "Ba2CaAl2As4", "space_group": "C2/m", "property": "spin–orbit splittings at the band edges", "method": {"name": "r²SCAN with spin–orbit coupling", "program": "dft", "known_error": "In our tests on 11 semiconductors with no atom heavier than tellurium, r²SCAN's split-off energies were typically 5% under the measured ones (in Carrier and Wei, arXiv:cond-mat/0403409), while its gaps are usually too narrow, and its spin splittings have had only one test against measurement (Sakano et al., arXiv:1205.3005)."}, "notes": ["The bands, and so the gap, were made self-consistent with spin–orbit coupling, with no atom moved.", "The crystal has an inversion, which with time reversal keeps every level twofold, so no band's spins are split.", "Coordinates of k are in the reciprocal axes of the conventional cell."], "caution": "The crystal's structure or ground state is in some doubt; see the notes after the results.", "structure": {"cell": {"a": 15.914, "b": 4.129, "c": 7.767, "beta": 109.65}, "sites": [["Ba", "4i", 0.1235, 0, 0.5445], ["Ca", "2a", 0, 0, 0], ["Al", "4i", 0.3296, 0, 0.0231], ["As", "4i", 0.2106, 0, 0.181], ["As", "4i", 0.475, 0, 0.2502]], "relaxed_in": "r²SCAN+rVV10", "starting_structure": "a calculated one from the Alexandria database"}, "values": {"r²SCAN_gap_without_the_coupling_eV": 0.59, "r²SCAN_gap_with_the_coupling_eV": 0.59, "valence_top_at": "near k = (0.99, 0.11, 0)", "conduction_bottom_at": "zone-boundary point k = (1, 0, 0)", "valence_spin_splitting_meV": 0, "valence_spin_splitting_coefficient_α_eV_Å": 0, "conduction_spin_splitting_meV": 0, "conduction_spin_splitting_coefficient_α_eV_Å": 0}, "ground_state": {"method": "r²SCAN+rVV10", "program": "dft", "energy_above_hull_meV_per_atom": 5, "magnetic_order": "none"}, "notes_on_the_results": {"notes": ["Without the coupling, neither edge is a threefold level that lies clear of the other bands, so no split-off energy is given.", "The remaining notes are on the crystal's structure and ground state.", "At its size, the gap in r²SCAN+rVV10 is typically 20 to 40% too narrow, by our tests, and can be under half the real one."]}, "run_times": {"this_property": ["r²SCAN single point, 2 runs (9 atoms): 9 s (48 k-points) and 16 s (160 k-points) on 4 vCPUs (AMD EPYC).", "r²SCAN single point with band energies (9 atoms, 96 k-points, bands at 178 k-points): 15 s on 16 vCPUs (AMD EPYC).", "r²SCAN single point with band energies, 2 runs (9 atoms, 96 k-points): 19 s (bands at 32 k-points) and 19 s (bands at 26 k-points) on 4 vCPUs (AMD EPYC).", "r²SCAN+SOC single point with band energies (9 atoms, 80 k-points, with a search for the band edges over many further k-points): 15 s on 16 vCPUs (AMD EPYC).", "Together these used 12 vCPU-minutes."]}}